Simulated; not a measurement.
{"formula": "NaNp2Cl8", "space_group": "C2/m", "property": "electric field gradients and quadrupole couplings", "method": {"name": "r²SCAN+U (U = 1 eV on Np)", "program": "dft", "known_error": "In our tests on 74 crystals, none a known magnet or with a U, 83 quadrupole couplings lay typically 10% from the measured ones, but small ones can be far off, and in four salts with nearly degenerate d orbitals Fe's Mössbauer splittings were mostly 1.6 to 3 times too large."}, "notes": ["The gradients are for atoms at rest. Vzz is the tensor's principal value of largest size. A coupling is the size of eQVzz/h, for the isotope's tabulated quadrupole moment Q (Stone, IAEA, INDC(NDS)-0833, 2021). A site's number counts its element's sites in the structure's order.", "Spin–orbit coupling is left out, which can move the gradients at and beside Np. In our tests it moved some heavy elements' by next to nothing, and Bi's in Bi₂Se₃ by over half.", "The gradients are those of the magnetic state, whose order, uneven filling of the orbitals or slight distortion can give a site a gradient or an asymmetry that the structure's symmetry forbids. Where it makes a site's atoms differ, the largest is given. An NQR line leaves out the hyperfine field of that order, which would split it.", "The remaining notes are on the crystal's structure and ground state.", "The ground state's moments on neptunium are the spins alone, without the orbital moments that spin–orbit coupling brings. The real moments on neptunium, and their order, may be quite different, or they may vanish.", "The ground state's two gaps alone don't show whether spin–orbit coupling has inverted the bands.", "r²SCAN+U can choose the wrong magnetic order, or give one to a crystal that really has none."], "caution": "Some of these results are doubtful; see the notes after them.", "structure": {"cell": {"a": 10.949, "b": 8.607, "c": 7.103, "beta": 102.45}, "sites": [["Na", "2a", 0, 0, 0], ["Np", "4i", 0.311, 0, 0.551], ["Cl", "4i", 0.1961, 0, 0.8324], ["Cl", "4i", 0.4377, 0, 0.2607], ["Cl", "8j", 0.1346, 0.1921, 0.3229]], "relaxed_in": "r²SCAN+U (U = 1 eV on Np)", "starting_structure": "a calculated one from the Open Quantum Materials Database"}, "values": {"sites": {"Na": {"Vzz_1e21_V_per_m2": -0.95, "asymmetry": 0.56, "isotope": "23Na", "quadrupole_coupling_size_MHz": 2.39, "highest_NQR_line_MHz": 1.26}, "Np": {"Vzz_1e21_V_per_m2": null}, "Cl1": {"Vzz_1e21_V_per_m2": 5.98, "asymmetry": 0.23, "Vzz_axis": "towards a neighbouring Np", "isotope": "35Cl", "quadrupole_coupling_size_MHz": 11.8, "highest_NQR_line_MHz": 5.96}, "Cl2": {"Vzz_1e21_V_per_m2": -5.61, "asymmetry": 0.89, "Vzz_axis": "at 85° to its shortest bond (to Np)", "isotope": "35Cl", "quadrupole_coupling_size_MHz": 11.1, "highest_NQR_line_MHz": 6.22}, "Cl3": {"Vzz_1e21_V_per_m2": -5.02, "asymmetry": 0.69, "isotope": "35Cl", "quadrupole_coupling_size_MHz": 9.92, "highest_NQR_line_MHz": 5.34}}}, "ground_state": {"method": "r²SCAN+U", "program": "dft", "energy_above_hull_meV_per_atom": 48, "magnetic_order": "ferromagnetic", "kind_of_order_is_decided_in_this_method": false}, "notes_on_the_results": {"notes": ["In 10²¹ V/m², Vzz comes out as −8.9 (asymmetry 0.44) at Np. That isn't given as a value, since the f shell may be partly filled, and this calculation can't be relied on for which of its orbitals are filled.", "By Löwdin's projections, Cl1's p orbital along the axis of Vzz holds 1.74 electrons, and the two across it 1.86 each on average; Cl2's p orbital along the axis of Vzz holds 1.85 electrons, and the two across it 1.75 each on average; Cl3's p orbital along the axis of Vzz holds 1.87 electrons, and the two across it 1.78 each on average. These counts move charge from anions to cations, so they compare only between sites with like neighbours, and to about 0.03 electron. In our tests an imbalance of under 0.2 electron followed the gradient poorly.", "Where the asymmetry is near 1, Vzz's sign and axis say little.", "The remaining notes are on the crystal's structure and ground state.", "The magnetic order is undecided, since the lowest states are too close to rank with confidence.", "An order of the f orbitals shifts atoms by up to 0.06 Å, which is averaged out in the structure that is given.", "The electrons with a U may settle in several states, and this is the lowest that a search found in this cell."]}, "run_times": {"this_property": ["r²SCAN+U single point with electric field gradients (11 atoms, 144 k-points, spin-polarised): 1.9 min on 16 vCPUs (Intel Xeon).", "r²SCAN+U single point (11 atoms, 144 k-points, spin-polarised): 64 s on 16 vCPUs (Intel Xeon).", "Together these used 48 vCPU-minutes."]}}